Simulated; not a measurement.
{"formula": "Al4As2O9", "space_group": "Pbam", "property": "Seebeck coefficient against doping and temperature", "of": {"carriers": "electrons"}, "method": {"name": "Boltzmann equation at a constant relaxation time, on r²SCAN's bands with spin–orbit coupling", "program": "The DFT code and BoltzTraP2 26.3.1", "known_error": "In our only tests with gaps over 1 eV in r²SCAN, on three oxides and TiCoSb, whose gaps reach 2.2 eV, it fell short of all 14 measured coefficients, typically by a third."}, "notes": ["BoltzTraP2 interpolated the bands from 199 k-points that symmetry leaves distinct, and misses further points near the edges by about 1 meV.", "Each mass is that of one parabolic band with as many electrons and the same conductivity or Seebeck coefficient.", "The values without an axis are for grains of all orientations side by side.", "While one sign of carrier conducts, the coefficient depends on how the relaxation time changes with energy, and not on its length. The second set of values has scattering in proportion to the density of states, which in doped crystals missed measurements by more, nearly always falling short, and sometimes had the wrong sign.", "The highest power factor is sought among the dopings of 10¹⁷ to 10²¹ per cm³ that give the coefficient the carriers' own sign, and leave the Fermi level within 0.5 eV of the gap.", "Doping only moves the Fermi level in the static crystal's bands, which is crude at 10²¹ per cm³. Phonon drag and polarons are left out, and whether the crystal can be so doped or so heated isn't calculated.", "The remaining notes are on the crystal's structure and ground state.", "The gap in r²SCAN is typically 20 to 30% too narrow, by our tests."], "values": {"net_doping_per_cm3": [1e+18, 1e+19, 1e+20, 1e+21], "seebeck_coefficient_microvolt_per_K": {"300 K": [-475, -280, -111, -28], "600 K": [-567, -370, -184, -58], "900 K": [-623, -426, -234, -88]}, "seebeck_coefficient_with_scattering_by_density_of_states_microvolt_per_K": {"300 K": [-423, -231, -75, -5], "600 K": [-513, -317, -135, -10], "900 K": [-564, -367, -177, -24]}, "seebeck_coefficient_by_axis_microvolt_per_K": {"a": {"300 K": [-476, -281, -112, -31], "600 K": [-570, -373, -187, -68], "900 K": [-630, -432, -242, -103]}, "b": {"300 K": [-474, -279, -109, -19], "600 K": [-565, -368, -182, -48], "900 K": [-618, -420, -228, -75]}, "c": {"300 K": [-474, -279, -110, -27], "600 K": [-564, -367, -181, -49], "900 K": [-617, -419, -227, -70]}}, "conductivity_over_relaxation_time_1e18_per_ohm_m_s": {"300 K": [0.035, 0.34, 3.3, 27], "600 K": [0.033, 0.33, 3.2, 26], "900 K": [0.031, 0.31, 3.0, 24]}, "conductivity_over_relaxation_time_by_axis_1e18_per_ohm_m_s": {"a": {"300 K": [0.047, 0.47, 4.6, 39], "600 K": [0.045, 0.45, 4.4, 38], "900 K": [0.043, 0.43, 4.3, 37]}, "b": {"300 K": [0.017, 0.16, 1.6, 11], "600 K": [0.015, 0.15, 1.5, 11], "900 K": [0.014, 0.14, 1.4, 10]}, "c": {"300 K": [0.04, 0.4, 3.9, 30], "600 K": [0.038, 0.38, 3.7, 28], "900 K": [0.035, 0.35, 3.4, 25]}}, "fermi_level_above_the_conduction_band_bottom_eV": {"300 K": [-0.08, -0.01, 0.08, 0.36], "600 K": [-0.21, -0.09, 0.05, 0.35], "900 K": [-0.37, -0.19, 0.01, 0.33]}, "conductivity_mass_in_electron_masses": {"300 K": [0.81, 0.82, 0.85, 1.1], "600 K": [0.86, 0.86, 0.88, 1.1], "900 K": [0.91, 0.92, 0.94, 1.2]}, "seebeck_mass_in_electron_masses": {"300 K": [0.86, 0.87, 0.88, 0.94], "600 K": [0.88, 0.89, 0.9, 0.98], "900 K": [0.91, 0.91, 0.92, 1.0]}, "highest_power_factor_over_relaxation_time_1e10_W_per_m_K2_s": {"300 K": 4.2, "600 K": 11, "900 K": 20}, "doping_at_that_power_factor_per_cm3": {"300 K": 7e+19, "600 K": 2e+20, "900 K": 4e+20}, "seebeck_coefficient_at_that_power_factor_microvolt_per_K": {"300 K": -130, "600 K": -134, "900 K": -138}, "gap_of_these_bands_eV": 4.34}, "structure": {"cell": {"a": 7.679, "b": 7.884, "c": 5.58}, "sites": [["Al", "4e", 0, 0, 0.2423], ["Al", "4g", 0.1519, 0.3413, 0], ["As", "4h", 0.1951, 0.6901, 0.5], ["O", "2c", 0, 0.5, 0], ["O", "4g", 0.1286, 0.9046, 0], ["O", "4h", 0.1385, 0.9143, 0.5], ["O", "8i", 0.1438, 0.2037, 0.2607]], "relaxed_in": "r²SCAN", "starting_structure": "a guess, made by putting other elements into another crystal's structure, and relaxing or resizing it with learned potentials"}, "ground_state": {"method": "r²SCAN", "program": "dft", "energy_above_hull_meV_per_atom": 0, "magnetic_order": "none"}, "notes_on_the_results": {"notes": ["The bands have a gap of 4.34 eV, against a gap of 4.34 eV without spin–orbit coupling.", "Within 0.3 eV of their bottom, the conduction bands have minima at the zone-boundary point k = (0, 0, 0.5) (one valley). Here k is in the reciprocal axes of the conventional cell. Valleys with a barrier of under 15 meV between them count as one."]}, "run_times": {"this_property": ["r²SCAN+SOC single point with band energies, 3 runs (30 atoms, 24 k-points): from 20 s (bands at 30 k-points) to 86 s (bands at 170 k-points) on 16 vCPUs (AMD EPYC), summing to 2.3 min.", "BoltzTraP2, band interpolation and Boltzmann transport (30 atoms, 12 bands, 199 irreducible k-points): 4 s on 4 vCPUs (AMD EPYC).", "BoltzTraP2, band interpolation and search for valleys (30 atoms, 12 bands, 199 irreducible k-points): 3 s on 4 vCPUs (AMD EPYC).", "Together these used 38 vCPU-minutes."]}}